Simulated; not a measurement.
{"formula": "WAs2", "space_group": "C2/m", "property": "Bader charges", "method": {"name": "r²SCAN, with Bader's analysis of the density", "program": "our DFT code", "known_error": "In our tests on over 100 crystals, our DFT code's and VASP's mean charges of an element differed by 0.01 e in the median, and by about 0.3 e at most, in perchlorates, where our DFT code's match a calculation with all the electrons."}, "notes": ["Sites are numbered by element in the order of the structure's list, and are given only where an element's atoms differ by 0.05 e or more.", "A Bader charge is not an oxidation state: in a salt it's usually smaller, and in an alloy it also counts how the atoms share the space.", "Our own script averages the atoms' charges, and gives any maximum of the density on a bond between two like atoms of a non-metal or metalloid to those atoms.", "Electrons between the atoms, as in an electride, count as an atom's unless the density has a maximum there.", "The values leave out spin–orbit coupling."], "caution": "The crystal's structure or ground state is in some doubt; see the notes after the results.", "values": {"mean_charges_e": {"W": 0.84, "As": -0.42}, "charges_of_unlike_sites_e": {"As1": -0.32, "As2": -0.52}, "mean_basin_volumes_Å3": {"W": 14.7, "As": 18.2}}, "structure": {"cell": {"a": 9.072, "b": 3.35, "c": 7.711, "beta": 119.38}, "sites": [["W", "4i", 0.1527, 0, 0.2014], ["As", "4i", 0.1454, 0, 0.5321], ["As", "4i", 0.4036, 0, 0.1072]], "relaxed_in": "r²SCAN", "starting_structure": "a calculated one from the Materials Project"}, "ground_state": {"method": "r²SCAN", "program": "our DFT code", "energy_above_hull_meV_per_atom": 17, "magnetic_order": "none"}, "notes_on_the_results": {"notes": ["The remaining notes are on the crystal's structure and ground state.", "Learned potentials relaxed some other structures of this formula and put them higher, and DFT didn't calculate them, so one may still be lower."]}, "run_times": {"this_property": ["Our DFT code, r²SCAN single point with Bader charges (6 atoms, 900 k-points): 32 s on 4 vCPUs (AMD EPYC)."]}}